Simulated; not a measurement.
{"step": "MoO2F2* + H* → MoO2F* + HF*", "covered_by": "H*, 12 in the cell, or 10.7 a nm²", "face": "Mo(110)", "about": "Part of a network of reactions for the thermal atomic layer deposition of Mo on itself. The slab was cut from the crystal at rev-vdW-DF2's lattice (a = 3.149 Å), and is 6.7 Å thick, with its lowest 50% of atoms held. In rev-vdW-DF2's tests of this slab with Cl, CO and an adatom, a finer k-mesh than the energies' moved an energy of adsorption by up to 0.03 eV (1.5%), a wider cell (where the site was the same) by 0.02 eV (0.8%), and more held layers by 0.02 eV (0.9%), where the percentages are of those energies' mean size. ", "method": "Plane-wave PAW DFT in our DFT code. rev-vdW-DF2 made the structures and vibrations, from starts that learned potentials proposed, and r²SCAN+rVV10, optB88-vdW and RPBE are single points on those structures. optB88-vdW is close kin to rev-vdW-DF2, so their agreement shows little. RPBE has no dispersion, so it binds large fragments too weakly, to the slab and to each other. A star marks what is adsorbed. Energies are electronic, with no zero-point energy unless they say so. PET-MAD ran with D3 dispersion. The slab is Mo64, with its lowest 32 atoms held, in a cell of 1.12 nm² by 25 Å, with a dipole correction. Its k-mesh is 2×2 shifted for structures and 3×3 for energies, which are extrapolated from a Gaussian smearing of 0.2 eV. Each energy had a search for lower electronic states. rev-vdW-DF2's also tested for a magnet, and the other methods have spin only where it found one. In a bond or a structure the slab's atoms are marked (s) and the layer's (l), and z is from the slab's highest atom under the layer alone. Atoms count as bonded within 1.22 times the sum of their covalent radii plus 0.1 Å, and hollows of different stacking aren't told apart. Wavenumbers are with the slab held still, so by the reduced mass the stretch of a bond to one of its atoms is too low, by up to about half where that atom is much the lighter. The layer is held still too, so the stretch of a heavy atom's bond to one of its light atoms can be several times too low. The layer's copies are spectators, and whatever the equation names is added to them. Every structure has that same count, which stay whole on the slab but are arranged anew, and its energy is taken against the layer alone, as its own search arranged it, which needn't be the lowest way. What is added can squeeze the spectators into the rest of a small cell, which can cost more than on a wide face at this coverage. Only a metal atom that is added, bare or in a complex, may bond to spectators, and not if one of its ligands is their like. Any other bond to one counts as another species, and so as another step. Whether such a layer would form, or last at a process's temperature, isn't tested here. Each reactant and product is at its lowest found, in a cell of its own with the whole layer. But MoO2F2* was sought by landing the free molecule, so a lower form may lie behind a barrier. A path may pass through such a form, and the values still count from the given one.", "the_layer_alone_in_rev-vdW-DF2": {"copies_by_their_bonds": {"H to 3 Mo": 12}}, "search": "The learned potential PET-MAD began 36 scans and 80 guesses with the bonds half made, tried tops in 32 further arrangements of the spectators, and refined the lowest. DFT tried 1 of its lowest paths, and a lower one may exist. Moves between sites, of the spectators too, are taken to be faster than the step.", "known_errors": ["Against 15 barriers of small molecules on Ru, Rh, Ir and NiAl, derived from measurements (three are those of functionals that match molecular beams, one of them RPBE), the mean absolute error was 0.41 eV (46% of the mean size) in rev-vdW-DF2, 0.50 (55%) in r²SCAN+rVV10, 0.35 (39%) in optB88-vdW and 0.16 (18%) in RPBE. On average rev-vdW-DF2 put the 7 from the gas 0.56 eV (77%) too low, the 5 splittings on the surface 0.29 eV (31%) too low and the 3 recombinations 0.28 eV (22%) too high. In rev-vdW-DF2, 29 differences between them of over 0.2 eV (0.87 on average) were 58% off, and 86% had the right sign. So rev-vdW-DF2 missed our pass mark (0.2 eV and 25%, with differences under 50% off and 85% right in sign). RPBE met it. Trends between faces are barely tested. No measured case had a halogen, a precursor or a large ligand, or was on Mo or a silicide.", "In all 26 whole reactions that were checked against tabulated enthalpies (of metal halides, carbonyls and RuO₄), all four methods put the way from the gaseous precursor to the film too far uphill, by a mean 1.6 to 1.9 eV a molecule (47% to 57% of the mean size). Their spread doesn't show this error, and how it's shared among the steps is unknown.", "That check is of clean faces. Among spectators only two values were checked, water's binding among O on Ru and CO's barrier to burning among O on Rh (with 0.44 of a layer, against the measured 0.5), and the mean absolute error was 0.18 eV (20% of the mean size) in rev-vdW-DF2, 0.33 (37%) in r²SCAN+rVV10, 0.18 (21%) in optB88-vdW and 0.27 (30%) in RPBE. These are too few for a pass.", "A lower arrangement may exist. A fragment that is no step's reactant has seldom had such a start.", "Of 161 random states and tops on covered faces, a search twice as long from another seed found one lower by over 0.1 eV for 29 (18%), by 1.12 eV at most, and only a higher one for 25. It found one for 1 of the 2 that had none.", "In 14 random cases with no spin in the narrower cells, VASP's r²SCAN+rVV10 gave the saddles' heights over their two ends within 0.008 eV of this program's on average (1.0% of their mean size), and 0.04 eV at worst."], "outcome": "On the lowest proposed path DFT couldn't converge this step's saddle, so the barrier is only an estimate, which may be too high or too low. The top is no stationary point: DFT relaxed it with its reacting coordinates held where PET-MAD's path was highest, and with springs on any other bond within the adsorbate that was about to part. Its distances from the slab were held too, as a first relaxation slid away from that point or was otherwise unsound. ", "in_rev-vdW-DF2": {"apart": {"MoO2F2*": "Mo to 4 Mo; O to 3 Mo (×2)", "H*": "H to 3 Mo"}, "at_the_top": {"bonds_to_the_slab_Å": {"Mo1–Mo(s)": [2.47, 2.58, 2.65, 3.35], "F3–Mo(s)": [2.3], "O4–Mo(s)": [2.11, 2.13], "O5–Mo(s)": [2.09, 2.14, 2.16]}, "own_bonds_Å": {"Mo1–F2": 2.09, "Mo1–F3": 2.01, "Mo1–O4": 1.93, "Mo1–O5": 2.12, "F2–H6": 1.24}, "bader_charge_e": -1.88, "bader_charges_e": {"Mo1": 1.36, "F2": -0.67, "F3": -0.69, "O4": -1.03, "O5": -1.08, "H6": 0.22}, "work_function_eV": {"the_layer_alone": 4.84, "with_it": 5.0}, "to_the_nearest_spectators_Å": ["H6–H(l) 1.93", "O4–H(l) 2.27", "H6–H(l) 2.30"]}}, "notes": ["The clean face's top is no saddle."], "doubts": ["Some of these results are doubtful; see the notes after them."], "notes_on_the_results": {"doubts": ["On PET-MAD 37 of 112 starts of MoO2F2* on the clean face broke up, so it may split as it lands. Its state is only the lowest that stayed whole."]}, "run_times": ["a search for a fragment's layers with the learned potential PET-MAD (90 atoms): 822 s on 16 vCPUs (AMD EPYC).", "anneals by molecular dynamics, and relaxations with a learned potential, and not DFT (76 atoms): 95 s on one shared H100.", "relaxations with a learned potential, and not DFT (76 atoms): 1 s on one shared H100.", "rev-vdW-DF2 relaxation of a slab in our DFT code, 4 runs (76 atoms): 32 to 35 s each on 16 vCPUs (AMD EPYC).", "rev-vdW-DF2 single point on a slab in our DFT code, with a search for lower electronic states, 4 runs (76 to 82 atoms): 19 to 631 s each on 16 vCPUs (AMD EPYC).", "a search for a fragment's poses with the learned potential PET-MAD (69 atoms): 888 s on 16 vCPUs (AMD EPYC).", "a search for a step's saddles with the learned potential PET-MAD, 2 runs (70 to 82 atoms): 2,501 to 4,553 s each on 16 vCPUs (AMD EPYC, Intel Xeon).", "a search for a fragment's poses among spectators with the learned potential PET-MAD (81 atoms): 584 s on 16 vCPUs (AMD EPYC).", "rev-vdW-DF2 search for a saddle and its ends in our DFT code, with the learned potential PET-MAD choosing the steps (82 atoms): 3,068 s on 16 vCPUs (AMD EPYC).", "r²SCAN+rVV10 single point on a slab in our DFT code, with a search for lower electronic states, 2 runs (76 to 82 atoms): 164 to 248 s each on 16 vCPUs (AMD EPYC).", "optB88-vdW single point on a slab in our DFT code, with a search for lower electronic states, 2 runs (76 to 82 atoms): 36 to 64 s each on 16 vCPUs (AMD EPYC).", "RPBE single point on a slab in our DFT code, with a search for lower electronic states, 2 runs (76 to 82 atoms): 33 to 233 s each on 16 vCPUs (AMD EPYC, Intel Xeon).", "rev-vdW-DF2 relaxation of a held top in our DFT code, with the learned potential PET-MAD choosing the steps (82 atoms): 164 s on 16 vCPUs (Intel Xeon).", "rev-vdW-DF2 force constants of an adsorbate by finite differences in our DFT code (82 atoms): 557 s on 16 vCPUs (AMD EPYC)."]}